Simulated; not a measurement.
{"material": "amorphous Si₅₅La₃₀Ti₁₀B₅ oxide", "nominal_atomic_percent": {"B": 1.77, "La": 10.62, "O": 64.6, "Si": 19.47, "Ti": 3.54}, "how_its_cells_were_made": "The learned potential PET-MAD-S 1.6 cooled 6 melts of about 99 atoms (starting temperature 4000 to 4400 K) at 110 to 120 K/ps, with its pressure corrected to DFT's, to 45% of their starting temperature, and then to 300 K in a few ps. VASP, in r²SCAN+rVV10 without spin, then relaxed each glass's atoms and volume at 0 K. Springs kept the hot anions from pairing. So fast a quench leaves more disorder than a real glass has, and the composition may really crystallise or unmix.", "cell": "Number 4 of 6. One cell's values scatter about the glass's.", "atoms_in_the_cell": {"B": 2, "La": 12, "O": 67, "Si": 20, "Ti": 3}, "structure": {"method": "A learned potential's quench, last relaxed in r²SCAN+rVV10 by our DFT code.", "cubic_cell_side_angstrom": 11.382, "positions_angstrom": {"B": [[2.67, 7.48, 5.05], [0.11, 1.38, 0.52]], "La": [[3.05, 0.81, 2.22], [2.15, 8.63, 2.21], [4.08, 8.7, 7.61], [8.27, 8.95, 6.0], [7.45, 11.06, 2.49], [9.92, 6.57, 8.44], [0.46, 5.26, 5.17], [9.88, 2.24, 4.84], [2.1, 0.61, 6.56], [10.66, 6.45, 1.0], [5.72, 7.39, 3.8], [3.62, 5.64, 0.66]], "O": [[2.28, 7.51, 8.42], [0.32, 3.39, 3.52], [3.29, 1.06, 8.39], [7.83, 4.83, 3.07], [5.86, 1.44, 9.17], [3.94, 3.2, 9.79], [1.47, 10.68, 3.33], [1.45, 3.26, 8.9], [5.99, 0.93, 5.32], [0.99, 2.23, 1.22], [6.52, 9.73, 4.42], [1.91, 6.93, 4.04], [10.84, 11.18, 9.22], [8.52, 1.05, 9.56], [3.27, 4.72, 7.62], [6.46, 8.06, 10.75], [10.72, 1.86, 10.89], [5.89, 5.43, 10.99], [4.55, 5.41, 2.84], [9.56, 9.06, 8.01], [0.09, 8.59, 9.67], [5.12, 0.17, 2.92], [9.01, 4.37, 0.81], [7.61, 1.85, 7.2], [5.12, 3.03, 3.84], [2.08, 8.56, 5.75], [10.2, 10.89, 3.0], [8.65, 2.28, 2.74], [5.84, 6.63, 8.65], [0.76, 2.8, 6.35], [2.84, 3.42, 2.54], [2.98, 10.34, 0.83], [2.58, 5.4, 10.02], [4.01, 9.12, 3.66], [7.55, 3.43, 9.41], [3.84, 7.06, 5.52], [3.43, 1.25, 4.67], [5.53, 10.19, 0.42], [3.97, 10.49, 6.13], [8.12, 6.07, 10.19], [4.61, 7.72, 1.25], [11.1, 8.87, 1.48], [8.03, 6.34, 7.21], [3.29, 4.46, 5.01], [11.05, 9.34, 4.89], [4.07, 0.83, 10.94], [10.49, 2.26, 8.32], [4.65, 2.84, 6.44], [10.25, 6.11, 3.27], [9.47, 4.6, 5.14], [0.58, 9.82, 7.34], [11.32, 6.05, 10.21], [5.64, 5.23, 6.39], [1.97, 7.34, 0.29], [1.1, 4.97, 1.44], [8.47, 0.32, 5.18], [6.13, 7.86, 6.39], [8.96, 10.54, 0.82], [0.15, 0.06, 0.85], [11.16, 7.29, 6.41], [6.94, 8.66, 1.99], [7.04, 10.59, 7.12], [8.03, 6.96, 4.49], [6.84, 3.31, 1.02], [11.12, 4.8, 7.52], [0.07, 0.53, 5.14], [3.94, 9.75, 9.7]], "Si": [[6.58, 6.62, 10.1], [1.16, 3.57, 2.18], [5.88, 8.63, 0.79], [0.26, 3.31, 7.79], [7.36, 1.92, 8.82], [4.28, 1.61, 9.5], [10.42, 10.34, 1.41], [7.28, 0.52, 6.27], [0.51, 8.68, 6.13], [10.12, 1.21, 9.52], [8.12, 3.6, 2.02], [4.1, 10.54, 11.05], [8.88, 5.67, 4.05], [4.81, 1.99, 5.07], [2.8, 4.14, 9.07], [6.46, 6.45, 7.11], [4.23, 4.42, 6.39], [10.9, 9.67, 8.64], [3.96, 4.13, 3.55], [0.04, 10.73, 4.07]], "Ti": [[7.49, 4.31, 10.98], [1.43, 7.16, 9.92], [4.85, 10.48, 4.49]]}}, "density": {"method": "The volume that VASP's r²SCAN+rVV10 gave after the learned potential's quench.", "known_error": "It was 4% from the measured density (root mean square) in 45 oxide glasses and dense films.", "g_per_cm3": 3.9}, "thermal_conductivity": {"method": "Calculated by the harmonic theory of Allen and Feldman, in r²SCAN+rVV10 without spin, by our plane-wave PAW DFT code. That relaxed the cell's atoms again at its volume, to 0.003 eV/Å, and found its force constants by perturbation theory, at 500 eV and Γ. They were interpolated to 4×4×4 wavevectors, with the long-ranged forces of the Born charges. A mode's diffusivity sums its couplings to the others by the heat flux, and we gave that sum's delta function a Gaussian's standard deviation of 1.2 meV, which is four spacings of the lower half of the modes. The modes have Bose–Einstein statistics, and the structure is frozen at every temperature. Anharmonicity, the long free paths of sound waves, any electrons' heat and a film's interfaces are left out.", "known_error": "It usually reads low, and it failed its check on films. For about 55 bulk oxide glasses at room temperature, it gave a median 0.8 of the measured value, and 0.65 to 1.1 for eight in ten. About a quarter of those were measured as diffusivities, which we multiplied by our own heat capacities. For 19 oxide and nitride films the median was 0.8 too, but that range was 0.5 to 1.6, and it predicted the changes between one laboratory's films no better than assuming none. In–Zn and In–Ga–Zn oxides read 0.45 to 0.75, and no oxide of Hf or Zr could be checked. Other temperatures are nearly unchecked, and the cold values can be much lower still, as Si₃N₄'s was at 100 K.", "at_300_k_w_per_m_k": 0.686, "along_x_y_and_z_at_300_k_w_per_m_k": [0.616, 0.735, 0.708], "by_temperature_w_per_m_k": {"100 K": 0.387, "150 K": 0.504, "200 K": 0.585, "250 K": 0.643, "300 K": 0.686, "400 K": 0.744, "500 K": 0.78, "600 K": 0.803}}, "dielectric_response": {"method": "Perturbation theory in r²SCAN+rVV10 by our DFT code, on a shifted 2×2×2 mesh, with the ions' part from the harmonic modes at Γ. One soft mode can dominate that part in a cell.", "known_error": "These weren't themselves checked against measurements. In 356 oxide cells both constants were a median 2% above those of a method in VASP, whose static constant erred by about 25% against measured oxides. That one was 1.6 to 1.8 times too high for five of nine films with much La or Zr, and only 0.4 to 0.6 of the four highest measured constants, those of Nb₂O₅, SrTa₂O₆, LaLuO₃ and a bismuth borate.", "electronic_dielectric_constant": 3.03, "static_dielectric_constant": 10.9, "mean_born_charges_e": {"B": 2.24, "La": 4.03, "O": -1.95, "Si": 3.28, "Ti": 3.95}}, "run_times": ["r²SCAN+rVV10 relaxation, perturbation theory with a field and Allen–Feldman sums in our DFT code (104 atoms): 543 s on 16 vCPUs (AMD EPYC)."]}